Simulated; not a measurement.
{"title": "HF breaking the last Ge–Ge back bond of (*Ge)GeF₃, with NH₃ as the proton's relay, on Ge(111), with one H on each top Ge atom (after 2 HF)", "sort": "cleavage of the last back bond", "process": "chemical etching, by neutral molecules or atoms in a vacuum, with no ions, light or solvent", "equation": "(*Ge)GeF₃ + HF(g) + NH₃(g) → *GeH + GeF₄(g) + NH₃(g)", "notation": "A star marks an atom that is bound to the rest of the solid, a dot a dangling bond, and (g) one molecule or atom in the gas.", "surface": "Ge(111), with one H on each top Ge atom. On the reacting Ge atom, F took the place of H. The surface had already been through (*Ge)₃GeF + HF(g) → (*Ge)₂GeF₂ + *GeH. Then came (*Ge)₂GeF₂ + HF(g) → (*Ge)GeF₃ + *GeH. Each earlier step gave the lowest such product that a search found, whatever its barrier.", "molecules": ["HF, hydrogen fluoride", "NH₃, ammonia"], "series": [{"series": "A molecule breaks one of a surface atom's bonds (the etchant: HF; the surface: Ge(111), with one H on each top Ge atom; the site: 1; the bond: to *Ge (a back bond); the atom's end groups: F₃; the atom's bonds to the solid: 1; the earlier steps: 2 × HF)", "what_changes": "the proton's relay", "here": "NH₃"}, {"series": "A molecule breaks one of a surface atom's bonds (the etchant: HF; the proton's relay: NH₃; the atom's end groups: F₃; the atom's bonds to the solid: 1; the earlier steps: 2 × HF; the kind of bond: one to the solid)", "what_changes": "the surface and its site", "here": "Ge(111), with one H on each top Ge atom; site 1; (*Ge)GeF₃; bond to *Ge (a back bond)"}, {"series": "A molecule breaks one of a surface atom's bonds (the etchant: HF; the proton's relay: NH₃; the surface: Ge(111), with one H on each top Ge atom; the site: 1; the atom's end groups at first: F; the kind of bond: one to the solid; the earlier steps' gas: HF)", "what_changes": "the number of earlier steps on that atom", "here": "2, (*Ge)GeF₃, bond to *Ge (a back bond)"}], "method": {"slab": "The slab was cut from the bulk crystal, with 3 bilayers and an H-capped back. The lowest bilayer and its H are held. For this record DFT relaxed all but the 27 held atoms of the slab's 76 (Ge₅₄H₁₉F₃), in a periodic cell of 12.00 by 12.00 Å at 120° (1.25 nm²) that is 30 Å high. The cell's sides and the held atoms' places were set beforehand, with our DFT code, another plane-wave PAW code.", "dft": "Plane-wave PAW DFT in VASP 6.6.1, with a cutoff of 500 eV, a 2×2 mesh of k-points shifted from Γ by 0.5 and 0.5 of a step, Gaussian smearing of 0.01 eV and a dipole correction. Each gas is one molecule in a box, at the same cutoff. The PAW datasets are VASP's F_GW_new, Ge_GW, Ge_d, H_GW and N_GW_new, whose projectors are applied in real space on slabs. Of an element's two, the one with the d shell as valence is for its atoms in the bonds that the search named, those that leave, those bound to N, O or F before the step, and a gas's. Structures were converged on r²SCAN+rVV10's own forces, to 0.045 eV/Å unless a doubt says otherwise, by our optimiser, in which a learned potential only chooses the next point. Each energy is then a single point from a fresh start, with its total moment held at a whole number. Where a closed shell on a slab had orbitals that polarise easily, or a narrow gap, a start with opposed moments was tried too, and a triplet if that won, if the gap was narrow or, in r²SCAN+rVV10, if one atom had filled and empty levels close together. A molecule with a small gap was tried at other total moments. Other methods began from r²SCAN+rVV10's moments, and on a slab kept an open shell's total. The lowest state is given, and that search can miss a lower one. The values in HSE06-D3(BJ), rev-vdW-DF2 and RPBE are such single points on r²SCAN+rVV10's structures, and not those methods' own minima or saddles. RPBE has no dispersion term, so can put a state that dispersion binds, as it does a large adsorbed molecule, far too high. Short launches in RPBE start each run, seed its spins, and print the charges of r²SCAN+rVV10's orbitals, which they then hold still. Their energies and forces, of which VASP can warn, aren't used. HSE06's exact exchange is on VASP's coarser grid (PRECFOCK = Fast), which by an estimate puts about 1% of such cases off by 0.02 to 0.05 eV, or over 10% of a small value.", "search": "Paths were searched with the potential PET-MAD (PET-MAD-S 1.6, learned from r²SCAN without spin), with D3(BJ) added. From 1 choice of reacting atoms it relaxed 151 poses with the bonds half made, tried to climb from 2 of them to saddles, and drove the bonds from 42 other starts, and found 2 paths, repeats included. 3 of the lowest paths were then tried in DFT. The record gives one that runs downhill from the gas if there is one, and otherwise the lowest, preferring those without side reactions. Each saddle has a negative curvature in DFT, and was followed down on both sides. A lower path, or another reaction altogether, may exist. Any barrier between the gas and the path's start wasn't searched for in DFT. Beside those counts, a second search from 21 new starts, with another learned potential, offered DFT two further paths. The path that is given came from it. The lowest product was also sought by a second search, from new starts.", "clusters": "A value “on a cluster” is the slab's in HSE06-D3(BJ), plus the named method's less HSE06-D3(BJ)'s on H13F4Ge5N, which is cut from each structure around the reacting atoms, with H on its 7 cut bonds. A gas is its own cluster. Those runs are PySCF's, all-electron and scalar-relativistic (X2C), with density fitting and no counterpoise correction. The functionals are in x2c-TZVPPall with added diffuse functions, and the VV10 and rVV10 terms are evaluated on densities that were converged without them. Whatever the cluster leaves out, such as most of a molecule's binding by dispersion, stays the hybrid's. As a test of the cut, the change from r²SCAN+rVV10 to HSE06-D3(BJ) in the reaction energy differs by 0.08 eV between cluster and slab, or 39% of that value. In six steps of deposition, ωB97M-V's values on a cluster lay a mean 0.07 eV (6%) from its values on the whole slab in our DFT code, mostly binding more, and 0.19 eV (25%) for one adsorption.", "zero_point_terms": "They are harmonic, from the vibrations of 16 atoms at and around the reacting bonds, with all the others held. DFT's are from central differences of 0.03 Å, which soften the turning of an X–H, so that a free H₂'s or HF's reads up to about 200i cm⁻¹. "}, "known_errors": ["Where 17 saddles from the same search were set against experiments, mostly for small molecules on silicon and metals, r²SCAN+rVV10's energy from the gas was off by 0.38 eV on average (70% of their mean size), and too low in 16. Against seven measured activation energies of eliminations from silanes, halodisilanes and germanes in the gas, r²SCAN+rVV10 with zero-point terms was off by 0.18 eV on average (8%), and missed our mark on the changes between like reactions (0.28 eV off, or about 100% of their mean size). On those molecules ωB97M-V (7%) and CCSD(T) (5%) met our marks. The highest step of one atom's removal didn't predict the measured activation energies of eight whole etches of Si and SiO₂, and missed our mark. Three of those, all by halogens or their atoms, had a stage for which no path to a stable product was found, and the other five were off by 0.8 eV on average (about 80%). These checks, and any counts of repeated searches, are from calculations in our DFT code, another code. The quickest 26 of 28 steps that were searched afresh in both codes had the same sort of outcome, though in one a search found only a part of the path. Their r²SCAN+rVV10 barriers and other energies differed by a mean 0.018 eV (under 2%), and by at most 0.05 eV but for two reaction energies (0.13 and 0.28 eV), whose searches probably found different products. The other 2 weren't compared.", "In a random 44 steps with a whole barrier, a harder search from another seed moved that by a mean 0.04 eV (3%), and lowered no highest saddle by over 0.05 eV, but in two it found only a barrier 0.3 or 0.5 eV (5 or 48%) higher. Of eight with a partial or stray path, it lowered one by 1.05 eV (75% of those barriers' mean). Of 11 with no barrier, it gave a saddle in one. ", "Energies are electronic ones, extrapolated to no smearing, with no zero-point, thermal or entropy terms and no spin–orbit coupling. They hold for this slab and coverage, and the slab's size wasn't varied for this case.", "A surface that earlier steps prepared may not be in its lowest form. ", "The earlier steps leave the group in a pit, where its neighbours' new atoms can press on it, and its leaving relieves that strain. "], "doubts": ["Some of these results are doubtful; see the notes after them."], "reacting_bonds": {"mechanism_searched": "The reacting Ge atom gains F, and the Ge atom from which it parts gains H. The proton goes by way of NH₃, which takes it and gives up one of its own.", "site_and_mechanism": "by a relay", "bonds_to_form": ["Ge46–F77", "N79–H78", "Ge40–H80"], "bonds_to_break": ["F77–H78", "N79–H80", "Ge46–Ge40"]}, "outcome": "One saddle was found on the path.", "values": [{"quantity": "barrier, for a later part of the step", "definition": "The energy of the saddle less that of the adsorbed complex. The path itself starts 1.35 eV above the latter, and no barrier between those two was calculated.", "eV": {"r²SCAN+rVV10": 1.43, "HSE06-D3(BJ)": 1.43, "rev-vdW-DF2": 1.43, "RPBE": 1.1, "ωB97M-V on a cluster": 1.51}, "agreement": "The slab's 3 methods with dispersion span 0.00 eV, or 0% of r²SCAN+rVV10's value.", "zero_point_term_to_add_eV": {"r²SCAN+rVV10": -0.11}}, {"quantity": "saddle's energy from the gas, for a later part of the step", "definition": "The energy of the saddle less that of the reactants apart. It's negative where the saddle lies below the gas's level.", "eV": {"r²SCAN+rVV10": 0.3, "HSE06-D3(BJ)": 0.37, "rev-vdW-DF2": 0.35, "RPBE": 0.54, "ωB97M-V on a cluster": 0.5}, "agreement": "The slab's 3 methods with dispersion agree on the sign, and span 0.07 eV, or 23% of r²SCAN+rVV10's value. RPBE, without dispersion, has the same sign as r²SCAN+rVV10.", "zero_point_term_to_add_eV": {"r²SCAN+rVV10": 0.04}}, {"quantity": "reverse barrier, for a part of the step", "definition": "The energy of the saddle less that of the path's end.", "eV": {"r²SCAN+rVV10": 0.64, "HSE06-D3(BJ)": 0.61, "rev-vdW-DF2": 0.44, "RPBE": 0.32, "ωB97M-V on a cluster": 0.86}, "agreement": "The slab's 3 methods with dispersion span 0.20 eV, or 31% of r²SCAN+rVV10's value.", "zero_point_term_to_add_eV": {"r²SCAN+rVV10": -0.02}}, {"quantity": "adsorption energy", "definition": "The energy of the adsorbed complex less that of the reactants apart. It's negative where the gas binds, before it reacts. Only places near the reacting sites were searched.", "eV": {"r²SCAN+rVV10": -1.13, "HSE06-D3(BJ)": -1.05, "rev-vdW-DF2": -1.08, "RPBE": -0.56, "ωB97M-V on a cluster": -1.01}, "agreement": "The slab's 3 methods with dispersion agree on the sign, and span 0.08 eV, or 7% of r²SCAN+rVV10's value. RPBE, without dispersion, has the same sign as r²SCAN+rVV10.", "zero_point_term_to_add_eV": {"r²SCAN+rVV10": 0.16}}, {"quantity": "reaction energy", "definition": "The energy of the products apart less that of the reactants apart. It's negative where the step releases energy. The surface after was relaxed from this path's end, and may not be in its lowest form.", "eV": {"r²SCAN+rVV10": 0.21, "HSE06-D3(BJ)": 0.24, "rev-vdW-DF2": 0.34, "RPBE": -0.24, "ωB97M-V on a cluster": 0.12}, "agreement": "The slab's 3 methods with dispersion agree on the sign, and span 0.13 eV, or 62% of r²SCAN+rVV10's value. RPBE, without dispersion, has the opposite sign to r²SCAN+rVV10.", "zero_point_term_to_add_eV": {"r²SCAN+rVV10": 0.0}}, {"quantity": "reaction energy before anything leaves", "definition": "The energy of the path's end less that of the reactants apart.", "eV": {"r²SCAN+rVV10": -0.35, "HSE06-D3(BJ)": -0.24, "rev-vdW-DF2": -0.09, "RPBE": 0.22, "ωB97M-V on a cluster": -0.36}, "agreement": "The slab's 3 methods with dispersion agree on the sign, and span 0.26 eV, or 74% of r²SCAN+rVV10's value. RPBE, without dispersion, has the opposite sign to r²SCAN+rVV10.", "zero_point_term_to_add_eV": {"r²SCAN+rVV10": 0.07}}, {"quantity": "desorption energy of what leaves", "definition": "The energy of the products apart less that of the path's end. It includes the surface's relaxation afterwards, and no barrier to it was searched for.", "eV": {"r²SCAN+rVV10": 0.55, "HSE06-D3(BJ)": 0.48, "rev-vdW-DF2": 0.43, "RPBE": -0.46, "ωB97M-V on a cluster": 0.48}, "agreement": "The slab's 3 methods with dispersion agree on the sign, and span 0.12 eV, or 22% of r²SCAN+rVV10's value. RPBE, without dispersion, has the opposite sign to r²SCAN+rVV10.", "zero_point_term_to_add_eV": {"r²SCAN+rVV10": -0.07}}], "notes": ["A separate search over sites and conformers found no product of this equation alone that lies more than 0.05 eV below this path's.", "No rate is given, since the barrier or the vibrations that were calculated don't support one."], "states": {"about": "All of these are r²SCAN+rVV10's, unless a key names another method. An atom's number is its place in the cell, and a bonded neighbour is any atom within about 1.3 times the sum of the covalent radii, which at a saddle can be a mere contact. Energies count from the surface before the step, with any arriving gas far away. An imaginary wavenumber is from DFT's curvature along a direction that the optimiser's model gave, so its size is roughly a lower limit. Stiff vibrations are the harmonic ones above 1300 cm⁻¹, of the atoms around the reacting bonds alone. A slab's gap and edges are those of the whole thin slab at its k-points, surface states and underside included, so they aren't the material's own. Those points omit Γ, so they can overstate even the slab's gap, and serve only to compare states. Where a molecule has no bound empty level, its LUMO is a state of its box. The dipole is the whole cell's, and is positive where its positive end is on top. Bader's charges are left out where their basins were doubtful, and on a slab with covalent bonds between like atoms, where their signs can mislead. Hirshfeld's are on another scale, and are usually several times smaller. ", "in_order": [{"state": "the surface before the step", "is": "a minimum", "lengths_Å": {"Ge46–Ge40": 2.48}, "stiff_vibrations_per_cm": [2092, 2116], "bonded_neighbours_Å": {"Ge40": "Ge50 2.44, Ge49 2.45, Ge46 2.48, Ge31 2.52", "Ge46": "F73 1.74, F72 1.74, F75 1.75, Ge40 2.48"}, "hirshfeld_charges_e": {"Ge40": 0.04, "Ge46": 0.47}, "gap_eV": {"r²SCAN+rVV10": 1.48, "HSE06-D3(BJ)": 1.86}, "band_edges_from_the_vacuum_eV": {"r²SCAN+rVV10": {"highest_filled": -5.44, "lowest_empty": -3.97}, "HSE06-D3(BJ)": {"highest_filled": -5.64, "lowest_empty": -3.78}}, "dipole_e_Å": -0.51}, {"state": "the first arriving gas", "is": "a molecule of HF", "lengths_Å": {"F77–H78": 0.92}, "stiff_vibrations_per_cm": [4055], "bonded_neighbours_Å": {"F77": "H78 0.92", "H78": "F77 0.92"}, "hirshfeld_charges_e": {"F77": -0.22, "H78": 0.22}, "homo_lumo_gap_eV": {"r²SCAN+rVV10": 9.72, "HSE06-D3(BJ)": 10.73}}, {"state": "the second arriving gas", "is": "a molecule of NH₃", "lengths_Å": {"N79–H80": 1.01}, "stiff_vibrations_per_cm": [1663, 1665, 3449, 3570, 3574], "bonded_neighbours_Å": {"N79": "H81 1.01, H80 1.01, H82 1.01", "H80": "N79 1.01"}, "hirshfeld_charges_e": {"N79": -0.3, "H80": 0.1}, "homo_lumo_gap_eV": {"r²SCAN+rVV10": 6.21, "HSE06-D3(BJ)": 6.75}}, {"state": "the adsorbed complex", "is": "a minimum off the path, the lowest that was found with the gas whole, which may lie at another site", "energy_eV": -1.13, "lengths_Å": {"N79–H78": 1.53, "F77–H78": 1.0, "N79–H80": 1.02, "H80–F73": 2.24, "H82–F72": 2.37}, "stiff_vibrations_per_cm": [1646, 1662, 2100, 2181, 2495, 3434, 3528, 3565], "bonded_neighbours_Å": {"F72": "Ge46 1.76", "F73": "Ge46 1.76", "F77": "H78 1.00", "H78": "F77 1.00", "N79": "H81 1.01, H80 1.02, H82 1.02", "H80": "N79 1.02", "H82": "N79 1.02"}, "hirshfeld_charges_e": {"F72": -0.23, "F73": -0.21, "F77": -0.26, "H78": 0.1, "N79": -0.18, "H80": 0.11, "H82": 0.12}, "gap_eV": {"r²SCAN+rVV10": 1.46, "HSE06-D3(BJ)": 1.85}, "dipole_e_Å": -0.08}, {"state": "the path's start", "is": "a minimum", "energy_eV": 0.22, "lengths_Å": {"Ge46–F77": 1.71, "N79–H78": 1.02, "Ge40–H80": 2.11, "F77–H78": 2.0, "N79–H80": 1.11, "Ge46–Ge40": 5.64}}, {"state": "the saddle", "is": "a saddle", "energy_eV": 0.3, "lengths_Å": {"Ge46–F77": 1.7, "N79–H78": 1.02, "Ge40–H80": 1.8, "F77–H78": 2.26, "N79–H80": 1.34, "Ge46–Ge40": 6.14}, "angles_deg": {"H78–F77–Ge46": 114, "Ge40–Ge46–F77": 67, "F77–H78–N79": 140, "H80–N79–H78": 111, "N79–H80–Ge40": 163, "Ge46–Ge40–H80": 29}, "imaginary_wavenumber_per_cm": 810, "stiff_vibrations_per_cm": [1619, 1631, 1990, 2015, 3413, 3544, 3554], "bonded_neighbours_Å": {"Ge40": "H80 1.80, Ge50 2.43, Ge49 2.44, Ge31 2.46", "Ge46": "F75 1.69, F73 1.69, F72 1.70, F77 1.70", "F77": "Ge46 1.70", "H78": "N79 1.02", "N79": "H81 1.02, H78 1.02, H82 1.02, H80 1.34", "H80": "N79 1.34, Ge40 1.80"}, "hirshfeld_charges_e": {"Ge40": -0.03, "Ge46": 0.78, "F77": -0.17, "H78": 0.13, "N79": -0.12, "H80": 0.03}, "gap_eV": {"r²SCAN+rVV10": 0.75, "HSE06-D3(BJ)": 1.32}, "dipole_e_Å": 0.51}, {"state": "the path's end", "is": "a minimum", "energy_eV": -0.35, "lengths_Å": {"Ge46–F77": 1.7, "N79–H78": 1.01, "Ge40–H80": 1.53, "F77–H78": 2.32, "N79–H80": 3.11, "Ge46–Ge40": 5.16}, "stiff_vibrations_per_cm": [1636, 1640, 2066, 2091, 2116, 3455, 3599, 3602], "bonded_neighbours_Å": {"Ge40": "H80 1.53, Ge50 2.41, Ge49 2.42, Ge31 2.44", "Ge46": "F75 1.69, F73 1.70, F77 1.70, F72 1.70", "F77": "Ge46 1.70", "H78": "N79 1.01", "N79": "H78 1.01, H81 1.01, H82 1.01", "H80": "Ge40 1.53"}, "hirshfeld_charges_e": {"Ge40": 0.04, "Ge46": 0.76, "F77": -0.16, "H78": 0.08, "N79": -0.26, "H80": -0.07}, "gap_eV": {"r²SCAN+rVV10": 1.5, "HSE06-D3(BJ)": 1.9}, "dipole_e_Å": 0.12}, {"state": "the surface after the step", "is": "a minimum", "lengths_Å": {"Ge40–H80": 1.53}, "stiff_vibrations_per_cm": [2065, 2070, 2115], "bonded_neighbours_Å": {"Ge40": "H80 1.53, Ge50 2.41, Ge49 2.41, Ge31 2.43", "H80": "Ge40 1.53"}, "hirshfeld_charges_e": {"Ge40": 0.05, "H80": -0.06}, "gap_eV": {"r²SCAN+rVV10": 1.56, "HSE06-D3(BJ)": 1.9}, "band_edges_from_the_vacuum_eV": {"r²SCAN+rVV10": {"highest_filled": -4.7, "lowest_empty": -3.14}, "HSE06-D3(BJ)": {"highest_filled": -4.87, "lowest_empty": -2.97}}, "dipole_e_Å": 0.0}, {"state": "the first leaving gas", "is": "a molecule of GeF₄", "lengths_Å": {"Ge46–F77": 1.69}, "bonded_neighbours_Å": {"Ge46": "F72 1.69, F77 1.69, F73 1.69, F75 1.69", "F77": "Ge46 1.69"}, "hirshfeld_charges_e": {"Ge46": 0.79, "F77": -0.2}, "homo_lumo_gap_eV": {"r²SCAN+rVV10": 8.15, "HSE06-D3(BJ)": 9.75}}, {"state": "the second leaving gas", "is": "a molecule of NH₃", "lengths_Å": {"N79–H78": 1.01}, "stiff_vibrations_per_cm": [1663, 1666, 3450, 3571, 3576], "bonded_neighbours_Å": {"H78": "N79 1.01", "N79": "H82 1.01, H81 1.01, H78 1.01"}, "hirshfeld_charges_e": {"H78": 0.1, "N79": -0.3}, "homo_lumo_gap_eV": {"r²SCAN+rVV10": 6.21, "HSE06-D3(BJ)": 6.75}}]}, "structures": {"about": "Positions in Å of the reacting groups and the atoms that hold them, with the vacuum along +z. The minima and saddles are r²SCAN+rVV10's. The slab is periodic in its plane, so two bonded atoms may be printed a cell apart.", "the path's start": "Ge31 5.99 8.07 11.71; Ge40 5.80 7.95 14.16; Ge46 2.11 8.10 18.42; Ge49 7.99 7.03 14.78; Ge50 6.01 10.30 14.82; F72 3.55 8.86 17.92; F73 2.17 7.94 20.11; F75 0.69 8.91 18.01; F77 2.22 6.53 17.76; H78 4.04 6.20 17.00; N79 5.04 6.31 16.80; H80 5.15 6.85 15.84; H81 5.50 6.85 17.52; H82 5.48 5.39 16.70", "the saddle": "Ge31 5.97 8.06 11.70; Ge40 5.90 8.00 14.15; Ge46 1.82 8.17 18.75; Ge49 8.03 7.01 14.80; Ge50 6.03 10.34 14.83; F72 3.28 8.98 18.40; F73 1.69 7.98 20.43; F75 0.48 9.02 18.18; F77 1.98 6.63 18.04; H78 3.86 6.37 16.82; N79 4.81 6.74 16.77; H80 5.08 7.22 15.55; H81 4.93 7.49 17.45; H82 5.47 5.99 16.96", "the path's end": "Ge31 6.00 8.08 11.62; Ge40 6.12 8.14 14.06; Ge46 2.84 7.60 18.01; Ge49 8.05 6.93 14.86; Ge50 6.02 10.41 14.85; F72 3.89 8.61 17.14; F73 3.50 7.22 19.52; F75 1.40 8.45 18.28; F77 2.47 6.18 17.15; H78 4.71 5.58 17.01; N79 5.58 6.00 17.29; H80 4.89 7.43 14.63; H81 5.58 6.98 17.06; H82 5.70 5.89 18.30"}, "notes_on_the_results": {"doubts": ["The path's start lies 1.35 eV above the adsorbed complex. No path up to it was converged, so a higher saddle may lie there.", "At the path's start Ge40–Ge46 and F77–H78 parted already. No saddle was located for that, and one may lie higher.", "Another proposed path, which might be lower, came to nothing in DFT. It reacted in another way first."]}, "run_times": ["search for the lowest product with the learned potential PET-MAD and D3(BJ), 4 runs (74 to 82 atoms): 87 to 200 s each on 16 vCPUs (AMD EPYC, Intel Xeon).", "relaxations with the learned potential PET-MAD and D3(BJ) (76 atoms): 127 s on 8 vCPUs (Intel Xeon).", "search for the step's paths with the learned potential PET-MAD and D3(BJ) (82 atoms): 6,274 s on 16 vCPUs (Intel Xeon).", "starts for a second search with the learned potential PET-MAD and D3(BJ) (82 atoms): 196 s on 8 vCPUs (AMD EPYC).", "searches for saddles and their ends with a learned potential, and not DFT (82 atoms): 154 s on one shared H100.", "single points on a second search's paths with the learned potential PET-MAD and D3(BJ) (82 atoms): 113 s on 4 vCPUs (Intel Xeon).", "first guesses at the step's saddles with the learned potential PET-MAD and D3(BJ) (78 atoms): 171 s on 16 vCPUs (AMD EPYC).", "relaxations with a learned potential, and not DFT (73 atoms): 16 s on one shared H100.", "checks of the proposed structures with the learned potential PET-MAD and D3(BJ) (78 atoms): 44 s on 8 vCPUs (AMD EPYC).", "single points of a molecule or a capped cluster in HSE06-D3(BJ), ωB97M-V, r²SCAN+rVV10, in a triple-zeta basis, in PySCF, 4 runs (17 to 23 atoms): 109 to 391 s each on 16 vCPUs (AMD EPYC, Intel Xeon).", "single points of a molecule or a capped cluster in HSE06-D3(BJ), ωB97M-V, r²SCAN+rVV10, in a triple-zeta basis, in PySCF, 5 runs (2 to 14 atoms): 8 to 73 s each on 8 vCPUs (AMD EPYC)."]}